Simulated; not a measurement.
{"formula": "CsIr2Sb2", "space_group": "I4/mmm", "property": "Mössbauer parameters", "of": {"nucleus": "121Sb"}, "method": {"name": "r²SCAN+rVV10", "program": "dft", "known_error": "In our tests its isomer shifts missed 16 measured ones by 0.5 mm/s on average, and its quadrupole couplings missed 83 measured ones of various elements, three of them Sb's, by 10% in the median."}, "notes": ["The parameters are for atoms at rest. Velocities are for the γ ray of 37.13 keV. The coupling is eQVzz, for the ground level's tabulated quadrupole moment Q of −543 mb (Stone, IAEA, INDC(NDS)-0833, 2021).", "The isomer shift is against InSb, from the density at the nucleus by a straight line that is fitted to the measured shifts of 16 sites. In our tests that line put InSb itself at +0.47 mm/s, and not at zero. How well it ranks similar crystals hasn't been tested.", "Spin–orbit coupling is left out, which can move the gradients at and beside Ir and Sb. In our tests it moved some heavy elements' by next to nothing, and Bi's in Bi₂Se₃ by over half."], "values": {"sites": {"Sb": {"isomer_shift_mm_per_s": 0.82, "quadrupole_coupling_mm_per_s": 4.59, "Vzz_1e21_V_per_m2": -10.5, "asymmetry": 0, "Vzz_axis": "along c"}}}, "structure": {"cell": {"a": 4.166, "c": 15.716}, "sites": [["Cs", "2a", 0, 0, 0], ["Ir", "4d", 0, 0.5, 0.25], ["Sb", "4e", 0, 0, 0.3481]], "relaxed_in": "r²SCAN+rVV10", "starting_structure": "a calculated one, made by putting other elements into a structure from the Materials Project or the Crystallography Open Database and relaxing it with the learned potential PET-OMat"}, "ground_state": {"method": "r²SCAN+rVV10", "program": "dft", "energy_above_hull_meV_per_atom": 11, "magnetic_order": "none"}, "notes_on_the_results": {"notes": ["By Löwdin's projections, Sb's valence shell holds 1.60 s and 3.34 p electrons, of which the p orbital along the axis of Vzz holds 1.16 electrons, and the two across it 1.09 each on average. These counts move charge from anions to cations, so they compare only between sites with like neighbours, and to about 0.03 electron. In our tests an imbalance of under 0.2 electron followed the gradient poorly. In a few test crystals an s electron was worth about −19 mm/s of shift, and a p electron +1."]}, "run_times": {"this_property": ["r²SCAN+rVV10 single point with electric field gradients (5 atoms, 3,087 k-points): 33 s on 16 vCPUs (Intel Xeon).", "r²SCAN+rVV10 single point with electric field gradients (5 atoms, 1,600 k-points): 9 s on 4 vCPUs (AMD EPYC).", "r²SCAN+rVV10 single point (5 atoms, 800 k-points): 9 s on 4 vCPUs (AMD EPYC).", "Together these used 10 vCPU-minutes."]}}